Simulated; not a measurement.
{"property": "how strain changes a hop's barrier", "host": "α-Al2O3", "formula": "Al2O3", "defect": "an interstitial vanadium", "symbol": "V_i", "method": "Plane-wave PAW DFT, in a supercell of 190 sites with one k-point away from Γ, Gaussian smearing of 0.01 eV and no symmetry, at 0 K and without vibrations, dispersion or spin–orbit coupling. The starts are the lowest form and the highest saddle of the lowest path for long-range travel that a search with elastic bands had found in r²SCAN, without strain and with an older build. r²SCAN relaxed the atoms to 0.005 eV/Å without strain, and to 0.01 at each strain of the series. The saddle, to twice those forces, came from a minimum-mode search that tested its curvature and order once but not its ends, and was mostly followed by relaxations across that mode and our own Newton steps along it. HSE06 and PBEsol each moved the atoms again, without strain. Each method has its own lattice and elastic constants, and its cutoff's middle is 570 eV in r²SCAN, 510 eV in HSE06 and 510 eV in PBEsol. Each relaxed cell was searched for lower electronic states, with an open shell's net spin held. A strained one starts from the unstrained structure and magnetic order, so another form may come lower under strain. Dipoles come from the stress less the perfect supercell's, averaged over the defect's own symmetry. Charged formation energies have Kumagai and Oba's correction, with r²SCAN's static permittivity and its slope in the strain. Their dipoles take the band edge's own slope, in place of the program's estimated offset. A barrier is a plain difference of energies.", "known_error": "This kind missed its check against measurements. The main methods missed five measured migration volumes, all small, by 93% of their mean size on average. Only one was in a host with a gap, germanium, where r²SCAN has the right sign but over twice the size. No saddle's anisotropy was checked. A migration volume can depend on the supercell's size, mostly in oxides and Ge. In r²SCAN a larger supercell changed 13 of 77 migration volumes by over 10% and 0.5 Å³, with a median of 19% among those. Ten of them were among the 32 in oxides, and two among the five in Ge.", "definitions": "Strain and stress are positive in tension. The conventional cell's a lies along x and its b in the plane of x and y, and tensors are listed as xx, yy, zz, yz, xz and xy. The elastic dipole is minus the formation energy's slope in the strain, with the atoms' chemical potentials fixed. The relaxation volume is that energy's slope in the pressure, where 1 Å³ is 6.24 meV/GPa. It's the crystal's change of volume at a fixed number of sites. An atom's listed neighbours are only its nearest, and may leave out bonds that are over about a tenth longer. A charged defect's values depend on where its electrons go, and have the Fermi level tied to the valence band's top unless they name the conduction band. Where a strain splits either edge, dipoles and slopes take its mean. The barrier is the saddle's energy over the lowest form's, which needn't lie beside it, and leaves out the defect's formation. The migration dipole is the saddle's less the mean over the lowest form's orientations, and a positive migration volume means that pressure raises the barrier. Under biaxial strain the crystal is a film on the named plane with a free face, and under uniaxial stress a bar along the named direction with free sides, both by linear elasticity. Slopes are for the printed orientation under each equivalent plane or direction. The series takes at each sign the one that lowers the energy most, as if the defect could turn, and does so for the form and the saddle separately, so it gives the easiest copy of this hop, which needn't be enough for long-range travel. The barrier's slopes hold only while a strain splits the lowest form's orientations by less than kT.", "notes": ["This charge needn't be the stable one at a given Fermi level.", "The series changes the barrier by more than the margin at which the search met another saddle on this path and another path's top. No such rival was strained, so at the larger strains this needn't be the barrier to travel.", "Without strain, one such path runs only along one line, or any equivalent one, and the search found none as low that spreads further.", "All the methods share a supercell and k-point that needn't have the host's symmetry. Where an unpaired electron has nearly equal orbitals to choose from, that can pick one or turn the dipole."], "host_crystal": {"space_group": "R-3c", "a_b_c_Å": {"r²SCAN": [4.759, 4.759, 12.996], "HSE06": [4.753, 4.753, 12.98], "PBEsol": [4.774, 4.774, 13.014]}, "volume_per_atom_Å3": {"r²SCAN": 8.5, "HSE06": 8.46, "PBEsol": 8.56}, "bulk_modulus_GPa": {"r²SCAN": 255, "HSE06": 258, "PBEsol": 242}, "elastic_constants_in_r²SCAN_GPa": {"C11": 499, "C12": 162, "C13": 119, "C14": 22, "C24": -22, "C33": 503, "C44": 150, "C56": 22, "C66": 168}, "band_gap_eV": {"r²SCAN": 7.15, "HSE06": 8.17, "PBEsol": 6.04}, "gap_under_pressure_meV_per_GPa": {"r²SCAN": 49.6, "HSE06": 51.3, "PBEsol": 49.4}}, "lowest_form": {"charge": 2, "net_spin_μB": 3, "structure_in_r²SCAN": {"point_group_within_0.04_Å": "-3", "in_words": "One V lies between the sites, with 6 O at 2.00 Å, 2 Al at 2.28 Å and 6 Al at 2.85 Å. The host's other largest moves are Al by 0.36 Å and Al by 0.36 Å. The largest moments, in μB, are 2.35 on V.", "nearest_atoms_Å": ["V 0.00 0.00 0.00", "O -0.88 1.40 1.13", "O 0.77 1.46 -1.13", "O -1.65 -0.06 -1.13", "O -0.77 -1.46 1.13", "O 1.65 0.06 1.13", "O 0.88 -1.40 -1.13", "Al 0.00 0.00 2.28", "Al 0.00 0.00 -2.28", "Al 0.01 2.83 0.25", "Al 2.46 1.41 -0.25", "Al -2.45 1.42 -0.25", "Al 2.45 -1.42 0.25", "Al -2.46 -1.41 0.25", "Al -0.01 -2.83 -0.25"]}, "Bader_charges_and_volumes_in_r²SCAN": "V +1.32 e and 7.8 Å³; the perfect host's Al +2.60 e and 3.1 Å³; the perfect host's O -1.73 e and 12.1 Å³", "elastic_dipole_eV": {"r²SCAN": [12.2, 12.2, 42.3, 0.0, 0.0, 0.0], "HSE06": [11.7, 11.7, 42.0, 0.0, 0.0, 0.0], "PBEsol": [11.0, 11.0, 40.4, 0.0, 0.0, 0.0]}, "relaxation_volume_Å3": {"r²SCAN": 14.3, "HSE06": 14.0, "PBEsol": 14.3}, "relaxation_volume_with_the_Fermi_level_at_the_conduction_band_Å3": {"r²SCAN": 30.2, "HSE06": 30.4, "PBEsol": 30.1}}, "saddle": {"charge": 2, "net_spin_μB": 3, "structure_in_r²SCAN": {"point_group_within_0.04_Å": "1", "in_words": "One V has 6 O at 1.98 to 2.07 Å and 5 Al at 2.51 to 2.87 Å, and lies 0.15 Å from a site of Al, which in the perfect crystal has 6 neighbours at a mean 1.91 Å. One Al lies between the sites, with 6 O at 1.78 to 2.04 Å and 1 Al at 2.43 Å. One Al lies between the sites, with 3 O at 1.67 to 1.81 Å. A site of Al, which in the perfect crystal has 6 neighbours at a mean 1.91 Å, is empty, with 5 O at 1.85 to 2.08 Å and 1 O at 2.31 Å from its middle. The host's other largest moves are O by 0.37 Å, O by 0.35 Å and Al by 0.32 Å. The largest moments, in μB, are 2.41 on V.", "nearest_atoms_Å": ["V -1.51 0.85 1.04", "Al -0.41 0.38 -1.17", "Al 1.02 -0.66 0.92", "O -0.76 -0.71 -2.38", "O 0.37 0.89 0.23", "O 2.62 -0.66 0.14", "O -0.72 2.00 -1.93", "O 0.03 -1.93 0.10", "O 1.65 -1.93 2.17", "O 1.50 0.74 -2.13", "O -3.00 0.85 2.34", "O -2.48 2.30 0.04", "O -0.69 2.13 2.37", "O -0.55 -0.57 2.19", "O 1.77 0.72 2.20", "O -2.11 -0.72 -0.13", "O 1.62 -1.88 -2.23", "Al -1.63 0.80 -3.23", "Al 0.91 -0.57 3.35", "Al -1.51 0.88 3.63"]}, "Bader_charges_and_volumes_in_r²SCAN": "V +1.44 e and 8.5 Å³; Al +2.58 e and 3.0 Å³; Al +2.54 e and 3.4 Å³", "elastic_dipole_eV": {"r²SCAN": [20.6, 23.2, 57.3, 3.8, 8.9, 1.4], "HSE06": [20.1, 22.5, 57.9, 4.3, 8.9, 0.4], "PBEsol": [18.8, 21.3, 52.9, 3.2, 8.5, 2.4]}, "relaxation_volume_Å3": {"r²SCAN": 21.6, "HSE06": 21.4, "PBEsol": 21.1}, "relaxation_volume_with_the_Fermi_level_at_the_conduction_band_Å3": {"r²SCAN": 37.5, "HSE06": 37.8, "PBEsol": 36.9}}, "hop": {"largest_moves_between_its_ends": "Al by (-2.3, 1.3, 0.2) Å", "barrier_eV": {"r²SCAN": 3.45, "HSE06": 3.4, "PBEsol": 3.38}, "migration_dipole_eV": {"r²SCAN": [8.5, 11.1, 15.1, 3.8, 8.9, 1.4], "HSE06": [8.4, 10.8, 16.0, 4.3, 8.9, 0.4], "PBEsol": [7.9, 10.3, 12.6, 3.2, 8.5, 2.4]}, "migration_volume_Å3": {"r²SCAN": 7.3, "HSE06": 7.4, "PBEsol": 6.9}, "slopes_of_the_barrier": {"meV_per_%_of_biaxial_strain": {"(0 0 1)": {"r²SCAN": -125, "HSE06": -115, "PBEsol": -119}}, "meV_per_%_of_strain_under_uniaxial_stress": {"[1 0 0]": {"r²SCAN": -20, "HSE06": -17, "PBEsol": -20}, "[0 1 0]": {"r²SCAN": -55, "HSE06": -62, "PBEsol": -38}, "[1 1 0]": {"r²SCAN": -56, "HSE06": -43, "PBEsol": -67}}}, "classical_rates_with_an_assumed_prefactor_of_1e13_per_s": {"at_400_°C": {"log10_of_hops_per_s": {"r²SCAN": -12.8, "HSE06": -12.5, "PBEsol": -12.3}, "factor_at_1_GPa_of_pressure": {"r²SCAN": 0.45, "HSE06": 0.45, "PBEsol": 0.48}, "range_of_the_methods_in_decades": 0.6}, "at_1000_°C": {"log10_of_hops_per_s": {"r²SCAN": -0.7, "HSE06": -0.5, "PBEsol": -0.4}, "factor_at_1_GPa_of_pressure": {"r²SCAN": 0.66, "HSE06": 0.66, "PBEsol": 0.68}, "range_of_the_methods_in_decades": 0.3}}}, "agreement_of_the_methods": "Each of the defect's volumes and slopes has 3 methods. Of the 9 that aren't close to zero, they agree on every sign, and their range is a median 7% of the largest size.", "series_in_r²SCAN": {"hydrostatic_pressure": {"volume_change_%": [-1.5, 0.0, 1.5], "pressure_GPa": [3.96, 0.0, -3.71], "lowest_form": {"mean_distance_from_V_to_its_6_nearest_O_Å": [1.998, 2.005, 2.012]}, "saddle": {"mean_distance_from_V_to_its_6_nearest_O_Å": [2.019, 2.029, 2.039]}, "barrier_eV": [3.625, 3.451, 3.274]}, "biaxial_strain_on_(0 0 1)": {"strain_%": [-2.0, -1.0, 0.0, 1.0, 2.0], "stress_GPa": [-12.97, -6.27, 0.0, 5.85, 11.31], "volume_change_per_unit_strain": 1.53, "lowest_form": {"mean_distance_from_V_to_its_6_nearest_O_Å": [1.988, 1.997, 2.005, 2.014, 2.022]}, "saddle": {"mean_distance_from_V_to_its_6_nearest_O_Å": [2.01, 2.019, 2.029, 2.038, 2.048]}, "barrier_eV": [3.654, 3.565, 3.451, 3.316, 3.159]}, "uniaxial_stress_along_[1 0 0]_unless_another_is_named": {"strain_%": [-1.0, 0.0, 1.0], "stress_GPa": [-4.31, 0.0, 4.23], "volume_change_per_unit_strain": 0.54, "lowest_form": {"mean_distance_from_V_to_its_6_nearest_O_Å": [2.002, 2.005, 2.008]}, "saddle": {"direction": ["[1 0 0]", null, "[1 1 0]"], "mean_distance_from_V_to_its_6_nearest_O_Å": [2.026, 2.029, 2.03]}, "barrier_eV": [3.467, 3.451, 3.387]}}, "run_times": ["r²SCAN relaxation and search for lower states of the perfect supercell, in the DFT code (190 atoms): 118 s on 8 vCPUs (AMD EPYC).", "r²SCAN relaxation and search for lower states, in the DFT code (191 atoms): 238 s on 8 vCPUs (Intel Xeon).", "r²SCAN relaxations and searches for lower states under strain of the perfect supercell, in the DFT code, 4 runs (190 atoms): 191 to 291 s each on 8 vCPUs (AMD EPYC).", "r²SCAN relaxations and searches for lower states under strain, in the DFT code (191 atoms): 1,442 s on 8 vCPUs (Intel Xeon).", "r²SCAN saddle search and search for lower states, in the DFT code (191 atoms): 4,536 s on 8 vCPUs (Intel Xeon).", "r²SCAN saddle searches and searches for lower states under strain, in the DFT code (191 atoms): 1,871 s on 8 vCPUs (Intel Xeon).", "HSE06 relaxation and search for lower states of the perfect supercell, in the DFT code (190 atoms): 35 s on one H200.", "HSE06 relaxation and search for lower states, in the DFT code (191 atoms): 32 s on one H100.", "HSE06 saddle search and search for lower states, in the DFT code (191 atoms): 32 s on one H100.", "PBEsol relaxation and search for lower states of the perfect supercell, in the DFT code (190 atoms): 55 s on 8 vCPUs (AMD EPYC).", "PBEsol relaxation and search for lower states, in the DFT code (191 atoms): 228 s on 8 vCPUs (Intel Xeon).", "PBEsol saddle search and search for lower states, in the DFT code (191 atoms): 313 s on 8 vCPUs (Intel Xeon)."]}